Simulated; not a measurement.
{"formula": "Mg4(CN2)N2", "space_group": "Pnma", "property": "dielectric response", "method": {"name": "r²SCAN perturbation theory, at 0 K", "program": "dft", "known_error": "In our tests against measurements, in r²SCAN, electronic permittivities of main-group and closed-shell compounds were typically 4% too high (65 crystals)."}, "notes": ["The indices and the reflectance, at normal incidence, hold well below the gap and above the vibrations, and the polarisability is by Clausius and Mossotti's relation. A single permittivity is a mean over directions, and the single index and the reflectance follow from the mean electronic permittivity. The principal indices are listed lowest first, and the birefringence is their spread.", "Tensors have x along a and y in the plane of a and b, and a Born tensor is that of the atom at its site's listed position, with a row for each direction of the field. An element's sites are numbered in the structure's order.", "The listed frequencies are harmonic, at Γ and transverse, with each degenerate set given once, and a negative one is imaginary. Stability away from Γ wasn't calculated.", "The remaining notes are on the crystal's structure and ground state.", "The gap in r²SCAN is typically 20 to 30% too narrow, by our tests."], "values": {"static_permittivity": null, "electronic_permittivity": 4.31, "ionic_permittivity": null, "refractive_index": 2.08, "principal_refractive_indices": [1.966, 2.129, 2.13], "birefringence": 0.163, "reflectance_below_the_gap": 0.122, "electronic_polarisability_Å3_per_formula_unit": 12.5, "static_permittivity_tensor": null, "electronic_permittivity_tensor": [[4.54, 0, 0], [0, 3.87, 0], [0, 0, 4.53]], "born_charges_e": [{"site": "Mg1", "mean": 2.17, "tensor": [[2.21, 0, 0.18], [0, 1.87, 0], [-0.21, 0, 2.43]]}, {"site": "Mg2", "mean": 2.15, "tensor": [[2.22, 0, 0.12], [0, 2.02, 0], [0.09, 0, 2.19]]}, {"site": "Mg3", "mean": 1.72, "tensor": [[1.95, 0, -0.19], [0, 1.67, 0], [0.29, 0, 1.54]]}, {"site": "Mg4", "mean": 1.79, "tensor": [[1.69, 0, -0.19], [0, 2.0, 0], [0.21, 0, 1.68]]}, {"site": "C", "mean": 1.15, "tensor": [[2.42, 0, 1.64], [0, -0.1, 0], [1.91, 0, 1.12]]}, {"site": "N1", "mean": -1.98, "tensor": [[-2.77, 0, -0.86], [0, -1.16, 0], [-0.93, 0, -2.01]]}, {"site": "N2", "mean": -2.58, "tensor": [[-2.57, 0, -0.25], [0, -2.6, 0], [0.25, 0, -2.57]]}, {"site": "N3", "mean": -1.93, "tensor": [[-2.7, 0, -0.59], [0, -0.97, 0], [-0.97, 0, -2.12]]}, {"site": "N4", "mean": -2.48, "tensor": [[-2.45, 0, -0.13], [0, -2.73, 0], [-0.12, 0, -2.26]]}], "infrared_active_frequencies_cm-1": [-86, 132, 138, 141, 157, 160, 206, 206, 221, 242, 254, 260, 261, 269, 278, 282, 325, 332, 339, 373, 388, 394, 425, 430, 461, 475, 487, 519, 525, 536, 549, 577, 587, 592, 628, 652, 665, 675, 1290, 1291, 2118, 2119], "permittivity_that_each_adds": null, "other_optical_frequencies_cm-1": [-78, -77, -73, 85, 113, 114, 121, 129, 134, 149, 150, 152, 176, 204, 208, 229, 230, 234, 244, 251, 252, 255, 266, 267, 268, 273, 277, 279, 280, 283, 298, 319, 329, 352, 374, 384, 397, 418, 428, 439, 483, 512, 523, 524, 525, 537, 542, 544, 545, 575, 584, 587, 607, 641, 652, 654, 654, 668, 674, 1292, 1292, 2078, 2094], "highest_polar_longitudinal_frequency_cm-1": 2159}, "structure": {"cell": {"a": 10.144, "b": 3.172, "c": 12.455}, "sites": [["Mg", "4c", 0.1062, 0.25, 0.0495], ["Mg", "4c", 0.1451, 0.25, 0.6376], ["Mg", "4c", 0.3641, 0.25, 0.3405], ["Mg", "4c", 0.3834, 0.25, 0.7377], ["C", "4c", 0.1186, 0.25, 0.4255], ["N", "4c", 0.0181, 0.25, 0.3697], ["N", "4c", 0.0193, 0.25, 0.8871], ["N", "4c", 0.2216, 0.25, 0.4768], ["N", "4c", 0.2438, 0.25, 0.2022]], "relaxed_in": "r²SCAN", "starting_structure": "a calculated one from the Alexandria database"}, "ground_state": {"method": "r²SCAN", "program": "dft", "energy_above_hull_meV_per_atom": 77, "magnetic_order": "none"}, "notes_on_the_results": {"notes": ["The static permittivity is too unsure to count as a result. A vibration at Γ is imaginary, at 86i cm⁻¹, so in r²SCAN the crystal would distort, unless zero-point motion or heat holds it. The ions' response holds only at a minimum. Moving the atoms along the vibration at 86i cm⁻¹ would lower the space group to Pna2_1. From the electrons and the real vibrations alone, the static permittivity would be 13.5 along a, 9.18 along b and 12.6 along c, with a mean of 11.8. That leaves out a polar vibration that came out imaginary or at zero, so a real crystal's value may be far higher for a field along that vibration's dipole.", "The lowest optical vibration's kinetic energy is 75% N, 14% C and 11% Mg, and the highest one's 71% C and 29% N.", "By site, the lowest vibration's kinetic energy is 70% N1 and 14% C.", "The structure's symmetry forbids piezoelectricity."]}, "run_times": {"this_property": ["r²SCAN DFPT Γ-point phonons, permittivity and Born charges with their ground state (36 atoms, 60 k-points, further k-points of its own for the field's response): 8 s on one H100 GPU."]}}